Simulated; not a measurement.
{"formula": "YCo3Si2", "space_group": "Imma", "property": "optical response and colour of a metal", "method": {"name": "r²SCAN", "program": "dft", "known_error": "In our tests on 21 metals, its reflectance near 633 nm missed the measured one by 4 percentage points in the median, but by 19 to 28 in copper, TiN and AuAl₂, and in an earlier test by 38 in VN."}, "notes": ["The spectrum is that of independent particles, without local fields or spin–orbit coupling. The free electrons' damping isn't calculated, but taken as 0.1 eV. The transitions between bands are smeared by 0.1 eV, and their lifetimes, which would smooth peaks and dips, are left out.", "A reflectance is a flat surface's at normal incidence, and the colour is that of its mirror reflection in daylight. They and ε are means over polarisations. The film is free-standing and has that mean ε, and the sunlight is AM1.5G. The sphere is far smaller than the wavelength, and a value for a range is a mean over photon energy.", "The lowest plasmon is taken as the first energy at which ε₁ rises through zero with an ε₂ under 2, or under 5 if that zero is sharp. The strongest peak of energy loss can lie far higher. Over 8 eV ε₁ often grazes zero, so the plasmon can be many eV wide, and another zero could have counted. Its energy hasn't been tested against measurement.", "The remaining notes are on the crystal's structure and ground state.", "r²SCAN puts the magnetic metals Cr, Fe and Co too low in energy beside many of their compounds, so one that has been made can seem unstable, most of all where that element is among its competing phases."], "structure": {"cell": {"a": 6.79, "b": 9.01, "c": 5.214}, "sites": [["Y", "4e", 0, 0.25, 0.7174], ["Co", "4c", 0.25, 0.25, 0.25], ["Co", "8f", 0.2778, 0, 0], ["Si", "8h", 0, 0.0798, 0.2041]], "relaxed_in": "r²SCAN", "starting_structure": "a guess, made by putting other elements into another crystal's structure, and relaxing or resizing it with learned potentials"}, "values": {"unscreened_plasma_energy_of_free_electrons_eV": 2.74, "least_unscreened_plasma_energy_over_polarisations_eV": 1.9, "polarisation_of_plasmon_and_onset": "along a", "lowest_plasmon_eV": 18.8, "interband_onset_eV": null, "reflectance_percent": {"450 nm": 43, "550 nm": 46, "633 nm": 53, "650 nm": 53}, "permittivity_at_633_nm": {"ε1": -0.93, "ε2": 18}, "interband_ε2": {"0.5 eV": 61, "0.75 eV": 40, "1 eV": 32, "1.25 eV": 29, "1.5 eV": 25, "2 eV": 17, "3 eV": 11, "5 eV": 9.7}, "plasmonic_quality_−ε1/ε2_at_633_nm": 0.05, "colour_CIELAB": {"L*": 75, "a*": 3, "b*": 5, "C*": 6}, "sunlight_absorbed_by_an_opaque_piece_percent": 47, "daylight_through_a_10_nm_film_percent": 31, "width_of_hyperbolic_range_eV": 0.0, "absorption_of_a_small_sphere_in_water_um2_per_um3": {"400 to 700 nm": 17, "700 to 1350 nm": 5.2}, "mean_interband_ε2_from_800_to_2500_nm": 35}, "ground_state": {"method": "r²SCAN", "program": "dft", "energy_above_hull_meV_per_atom": 26, "magnetic_order": "none"}, "notes_on_the_results": {"notes": ["The free electrons' plasma energy is 2.74 eV (3.8 along a, 1.9 along b and 2.0 along c). The plasmon is given for light polarised along a, where the crystal conducts best. That polarisation's ε₁ first rises through zero at 0.94 eV, but with an ε₂ of 35 that is too damped to count as a plasmon. The lowest zero that is sharp, or has little loss, is the plasmon at 18.80 eV.", "Up to 8 eV, the mean ε₂ of the transitions between bands has a local peak of 9.6 at 5.2 eV. For light polarised along a, the ε₂ of the transitions between bands is already over 1 at 0.3 eV, the lowest energy that is looked at, so no onset is given. A clear window, in which it stays under 1 just above the plasmon, is looked for only where the plasmon lies under 5 eV.", "At 633 nm, by axis, ε is −6.6 + 20i along a, 1.8 + 15i along b and 2.0 + 18i along c. Depending on the polarisation, it reflects 61% along a, 47% along b and 50% along c, a contrast of 13 points by the unrounded values.", "The absorption of a small sphere of it in water has no strong, clear peak between 0.5 and 5 eV, but rises to 38 μm² per μm³ by 5 eV. The sphere's plasmon needs ε₁ near −3.5 and a small ε₂.", "From 1.24 eV to 3.61 eV, ε₁ is negative for one polarisation and positive for another, and that is the widest of several such stretches. But to count as hyperbolic it has to be larger in size than ε₂ in both, and no such range is 0.05 eV wide. Within that stretch it comes nearest at 1.55 eV, where ε is −11 + 31i along a, 2.0 + 23i along b and 7.5 + 20i along c."]}, "run_times": {"this_property": ["r²SCAN single point with independent-particle optics (12 atoms, 500 k-points, 250-point k-mesh for the optics, 162 bands, k·p interpolation between the k-points): 3.0 min on 4 vCPUs (AMD EPYC)."]}}